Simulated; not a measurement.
{"formula": "KGaNpO5", "space_group": "C2/c", "property": "magnetic ground state among collinear orders", "method": {"name": "r²SCAN", "program": "dft", "known_error": "On compounds of Ce, Yb and the actinides in our tests, it told rightly whether a magnet has a net moment or is an antiferromagnet in 29 of 41, and gave moments to 30 of 43 that have no magnetic order."}, "notes": ["The moments are spins alone, and a site's is that within a sphere whose radius is about 0.4 of its atom's shortest bond.", "A label such as O2 counts that element's sites, in the structure's order.", "The values with spin–orbit coupling rest on a further run, with no atom moved and the spins started along c. All the others leave it out. A small change in an actinide's spin doesn't show that the coupling matters little.", "A partly filled 5f shell has several states in r²SCAN, and a calculation can end in one that is up to 0.1 eV per atom above the lowest, with another gap and another ranking of the magnetic orders.", "The moments on neptunium are the spins alone, without the orbital moment, which opposes the spin and is usually as large or larger. The real moments on neptunium, and their order, may be quite different, or they may vanish.", "r²SCAN puts the filled 5f levels of neptunium too high and the empty ones too low, so the real gap may be much wider than r²SCAN's, as it was by 1.5 to 2 eV in our tests of three dioxides.", "With spin–orbit coupling a gap in r²SCAN is usually too narrow, so it needn't be nearer the real one than the gap without."], "caution": "Some of these results are doubtful; see the notes after them.", "structure": {"cell": {"a": 7.291, "b": 9.544, "c": 7.936, "beta": 115.84}, "sites": [["K", "4e", 0, 0.3333, 0.25], ["Ga", "4e", 0, 0.6902, 0.25], ["Np", "4a", 0, 0, 0], ["O", "4e", 0, 0.0634, 0.25], ["O", "8f", 0.0889, 0.198, 0.6097], ["O", "8f", 0.2052, 0.4304, 0.9008]], "relaxed_in": "r²SCAN", "starting_structure": "a calculated one from the Alexandria database"}, "values": {"magnetic_order": "antiferromagnetic", "kind_of_order_is_decided_in_this_method": true, "net_moment_μB_per_formula_unit": 0.0, "site_moments_μB": {"Np": [1.02, -1.02], "O2": [0.04, -0.04], "O3": [0.03, -0.03]}, "with_spin_orbit": {"sizes_of_spin_moments_μB": {"Np": 0.95}}, "without_it_on_the_same_k_points": {"sizes_of_spin_moments_μB": {"Np": 1.02}}, "list_of_orders": [{"order": "the ground state's order (spins opposed in all of the Np–Np pairs at 3.97 Å and all at 6.01 Å)", "energy_meV_per_magnetic_atom": -7.7}, {"order": "spins opposed in all of the Np–Np pairs at 3.97 Å and none at 6.01 Å", "energy_meV_per_magnetic_atom": -7.4}, {"order": "spins opposed in all of the Np–Np pairs at 3.97 Å and half at 6.01 Å", "energy_meV_per_magnetic_atom": -7.0}, {"order": "spins opposed in half of the Np–Np pairs at 3.97 Å and all at 6.01 Å", "energy_meV_per_magnetic_atom": -4.0}, {"order": "parallel spins", "energy_meV_per_magnetic_atom": 0}]}, "ground_state": {"method": "r²SCAN", "program": "dft", "energy_above_hull_meV_per_atom": 81}, "notes_on_the_results": {"notes": ["By their coarse meshes of k-points, the list's energies can be several meV off.", "Spins are opposed in all of the Np–Np pairs at 3.97 Å. The spins form alternating (1 0 −1) layers, 3.2 Å apart. The pairs that O bridges at over 140° are Np–O–Np at 3.97 Å (146°), all opposed.", "This is the lowest state found from nine collinear starts. The list's distances and energies, per Np, are from rougher runs with fewer k-points, on the structure relaxed from parallel spins. With the full k-points, and relaxed only where that promised a gain, this state lies 7.7 meV per Np below parallel spins. Relaxing this order promised next to no gain, so its structure is the one to which the parallel start relaxed. The list leaves out further states, from −3.5 up.", "The ground state's band edges weren't searched for again with spin–orbit coupling, so its gap with that may be too wide."]}}